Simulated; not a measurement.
{"formula": "CaMgCo2F8", "space_group": "Cmmm", "property": "band gap", "method": {"name": "HSE06, without phonons or spin–orbit coupling", "program": "dft", "known_error": "In our tests on 44 magnetic insulators of 3d metals, HSE06 missed the measured gap, mostly an edge of absorption, by 0.7 eV on average, and was usually too wide."}, "notes": ["Whether the gap is direct is judged in the zone of the magnetic cell, which is twice as large as the crystal's primitive cell and folds its bands.", "Excitations within a partly filled d shell can absorb light far below this gap.", "The remaining notes are on the crystal's structure and ground state.", "r²SCAN+U can choose the wrong magnetic order, or give one to a crystal that really has none."], "structure": {"cell": {"a": 6.7, "b": 6.831, "c": 6.514}, "sites": [["Ca", "2a", 0, 0, 0], ["Mg", "2d", 0, 0, 0.5], ["Co", "4l", 0, 0.5, 0.2604], ["F", "4i", 0, 0.3216, 0], ["F", "4j", 0, 0.2992, 0.5], ["F", "8o", 0.2, 0, 0.2747]], "relaxed_in": "r²SCAN+U (U = 2.3 eV on Co)", "starting_structure": "a calculated one from the Alexandria database"}, "values": {"band_gap_eV": 5.14, "gap_type": "direct", "least_direct_gap_eV": 5.14, "sizes_of_the_largest_moments_within_atomic_spheres_μB": {"Co": 2.65}}, "ground_state": {"method": "r²SCAN+U", "program": "dft", "energy_above_hull_meV_per_atom": 39, "band_gap_eV": 3.99, "magnetic_order": "antiferromagnetic"}, "run_times": {"this_property": ["HSE06 single point with band energies (24 atoms, 16 k-points, bands at 1 k-point, spin-polarised): 50 s on 16 vCPUs (AMD EPYC)."]}}